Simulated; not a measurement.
{"formula": "ErCuAl", "space_group": "P-62m", "property": "relaxed structure and formation energy", "method": {"name": "r²SCAN", "program": "our DFT code", "known_error": "On compounds of trivalent lanthanides with 4f in the core in our tests, it missed measured volumes by 1.5% and five formation enthalpies by 0.1 eV per atom on average. Its competing phases and elements may have used one too. Put on one zero, their energies agreed within 0.13 meV per atom in nine of ten, but about one magnetic run in fifty ended in another state."}, "notes": ["A learned potential took the relaxation's first steps, and DFT finished it. No distortion of lower symmetry was looked for, except any that an order of spins or orbitals brings, so the crystal may be unstable against one.", "The hull is built from a list of measured and predicted phases of these elements, in the same method. Most of those were relaxed by a learned potential and then loosely by DFT, which in a few left the potential's cell as it was.", "The states at the Fermi level are averaged over about 0.1 eV.", "A label such as Cu1 counts that element's sites, in the structure's order.", "The formation energy is relative to hcp Er (taken without spin, though weak 5d moments would lower it by about 20 meV per atom), fcc Cu and fcc Al.", "Er is calculated as trivalent, with its 4f electrons held in the core, so their moment and levels are left out. Its PAW file is pslibrary's, regenerated with an added f projector that was set by agreement with VASP.", "Holding 4f in the core leaves false steps in formation energy from one lanthanide to the next. The energy above the hull mostly cancels these steps. A frozen 4f shell overstates the lanthanides' contraction. In our r²SCAN tests against measured cells, insulators' volumes were typically 2% too large with Pr or Nd and 1 to 2% too small with Dy to Tm, against 0.5% too large with Y, La or Lu."], "structure": {"cell": {"a": 6.949, "c": 3.957}, "sites": [["Er", "3f", 0.4151, 0, 0], ["Cu", "1a", 0, 0, 0], ["Cu", "2d", "1/3", "2/3", 0.5], ["Al", "3g", 0.7647, 0, 0.5]], "relaxed_in": "r²SCAN", "before_relaxation": {"source": "a calculated one from the Materials Project", "space_group": "P-62m", "cell": {"a": 6.933, "c": 3.968}, "sites": [["Er", "3f", 0.4149, 0, 0], ["Cu", "1a", 0, 0, 0], ["Cu", "2d", "1/3", "2/3", 0.5], ["Al", "3g", 0.7656, 0, 0.5]]}}, "values": {"formation_energy_eV_per_atom": -0.516, "energy_above_hull_meV_per_atom": 0, "band_gap_eV": 0.0, "states_at_fermi_level_per_eV_per_atom": 0.58, "unenhanced_sommerfeld_coefficient_mJ_per_K2_per_mol_of_atoms": 1.36, "density_g_per_cm3": 7.76, "volume_Å3_per_atom": 18.39, "magnetic_order_without_4f_moments": "none", "dimensions_of_bonding": 3, "is_polar": false, "nearest_neighbours_Å": {"Cu–Al": 2.57, "Er–Cu": 2.88}, "neighbours": {"Er": "5 Cu (4 at 2.88 and 1 at 2.89 Å), 6 Al (2 at 3.13 and 4 at 3.19 Å) and 4 Er at 3.62 Å", "Cu1": "6 Al at 2.57 Å and 3 Er at 2.89 Å", "Cu2": "3 Al at 2.72 Å and 6 Er at 2.88 Å", "Al": "4 Cu (2 at 2.57 and 2 at 2.72 Å), 2 Al at 2.83 Å and 6 Er (2 at 3.13 and 4 at 3.19 Å)"}, "shortest_distances_of_other_pairs_Å": {"Cu–Cu": 3.96}, "lowest_mixture_of_other_formulas": [{"formula": "Er2Cu2Al", "space_group": "C2/c", "share_of_atoms": 0.5, "formation_energy_eV_per_atom": -0.412, "structure_is_from": "Alexandria"}, {"formula": "Er3CuAl5", "space_group": "P-62m", "share_of_atoms": 0.3, "formation_energy_eV_per_atom": -0.543, "structure_is_from": "Alexandria"}, {"formula": "ErCu3Al2", "space_group": "Cmmm", "share_of_atoms": 0.2, "formation_energy_eV_per_atom": -0.448, "structure_is_by_analogy": true}], "energy_above_that_mixture_meV_per_atom": -58}, "measured": ["The measured Curie temperature is 7 K (quoted by Zhang et al., RSC Advances, 2016). The calculation holds the 4f electrons of Er in the core, and so leaves out their moments."], "notes_on_the_results": {"notes": ["Learned potentials relaxed some other structures of this formula and put them higher, and DFT didn't calculate them, so one may still be lower. The nearest are in space groups Pnma and Imma, and are estimated to lie about 40 and 80 meV per atom higher.", "The relaxed crystal is itself among the listed phases, one from the Materials Project, and the Materials Project or the COD lists a sample in its space group.", "No lower state came from starting with parallel or opposed spins."]}, "run_times": {"relaxation_and_ground_state": ["The learned potential PET-OMat, first guess at the structure, which DFT may not use (9 atoms): 9 s on 4 vCPUs (AMD EPYC).", "Our DFT code, r²SCAN single point, 11 runs: from 11 s (9 atoms, 250 k-points, light settings) to 38 s (18 atoms, 5×5×5 k-mesh, spin-polarised, light settings) on 4 vCPUs, summing to 3.7 min.", "Our DFT code, r²SCAN single point, 3 runs (18 atoms, spin-polarised, light settings): from 30 s to 34 s (both of those: 180 k-points) on 16 vCPUs (AMD EPYC), summing to 96 s.", "Our DFT code, r²SCAN relaxation (9 atoms, 270 k-points, 12 steps): 41 s on 4 vCPUs (AMD EPYC).", "Our DFT code, r²SCAN relaxation, 2 runs (9 atoms, 5 steps): 12 s (360 k-points) and 14 s (637 k-points) on 16 vCPUs (AMD EPYC).", "Our DFT code, r²SCAN single point with band energies (9 atoms, 360 k-points, bands at 144 k-points): 14 s on 16 vCPUs (AMD EPYC).", "Together these used 54 vCPU-minutes."]}}